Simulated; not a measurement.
{"formula": "Ba3Cu3Sc3InO12", "space_group": "I222", "property": "magnetic ground state among collinear orders", "method": {"name": "r²SCAN+U (U = 3 eV on Cu)", "program": "dft", "known_error": "It can choose the wrong order, or give one to a crystal that really has none, and on three antiferromagnets of divalent Cu in our tests, r²SCAN with a U made the strongest coupling 1.3 to 1.9 times the measured one. Its competing phases and elements may have used any of our builds. Put on one zero, their energies agreed within 0.13 meV per atom in nine of ten, but about one magnetic run in fifty ended in another state."}, "notes": ["The moments are spins alone, and a site's is that within a sphere whose radius is about 0.4 of its atom's shortest bond.", "A label such as Cu1 counts that element's sites, in the structure's order.", "In our tests on ten oxides and oxychlorides of divalent Cu, the gap in r²SCAN with a U missed measured ones by 0.4 eV on average, and was from 1.0 too narrow to 0.4 too wide."], "caution": "Some of these results are doubtful; see the notes after them.", "structure": {"cell": {"a": 8.42, "b": 11.94, "c": 12.009}, "sites": [["Ba", "4e", 0.2517, 0, 0], ["Ba", "8k", 0.2493, 0.223, 0.2786], ["Cu", "2c", 0, 0, 0.5], ["Cu", "2d", 0, 0.5, 0], ["Cu", "8k", 0.2481, 0.106, 0.6033], ["Sc", "4g", 0, 0.2403, 0], ["Sc", "4h", 0.5, 0.2431, 0], ["Sc", "4i", 0, 0, 0.2415], ["In", "4j", 0, 0.5, 0.2577], ["O", "8k", 0.0008, 0.1274, 0.1275], ["O", "8k", 0.0019, 0.3686, 0.3745], ["O", "8k", 0.0181, 0.1154, 0.6151], ["O", "8k", 0.0214, 0.3841, 0.1138], ["O", "8k", 0.2461, 0.0031, 0.7334], ["O", "8k", 0.2493, 0.264, 0.0009]], "relaxed_in": "r²SCAN+U (U = 3 eV on Cu)", "starting_structure": "a calculated one from the Materials Project"}, "values": {"magnetic_order": "ferromagnetic", "kind_of_order_is_decided_in_this_method": false, "net_moment_μB_per_formula_unit": 3.0, "magnetisation_T": 0.12, "site_moments_μB": {"Cu1": 0.62, "Cu2": 0.62, "Cu3": 0.61, "O3": 0.18, "O4": 0.18, "O5": 0.1, "O6": 0.1}, "list_of_orders": [{"order": "spins opposed in none of the Cu1–Cu3 pairs at 2.74 Å, none of the Cu1–Cu2 pairs at 4.21 Å and all of the Cu3–Cu3 pairs at 6.48 Å", "energy_meV_per_magnetic_atom": -0.4}, {"order": "spins opposed in none of the Cu1–Cu3 pairs at 2.74 Å, none of the Cu1–Cu2 pairs at 4.21 Å and half of the Cu3–Cu3 pairs at 6.48 Å", "energy_meV_per_magnetic_atom": -0.2}, {"order": "parallel spins", "energy_meV_per_magnetic_atom": 0}, {"order": "spins opposed in all of the Cu1–Cu3 pairs at 2.74 Å, all of the Cu1–Cu2 pairs at 4.21 Å and all of the Cu3–Cu3 pairs at 6.48 Å", "energy_meV_per_magnetic_atom": 6.9}]}, "ground_state": {"method": "r²SCAN+U", "program": "dft", "energy_above_hull_meV_per_atom": 0}, "notes_on_the_results": {"notes": ["By their coarse meshes of k-points, the list's energies can be several meV off.", "The magnetic order is undecided, since the lowest states are too close to rank with confidence. One of them has opposed spins and no net moment, and the values are for another.", "No state is clearly lower than this one, of those found from 22 collinear starts. The list's distances and energies, per Cu, are from rougher runs with fewer k-points, on the structure relaxed from parallel spins. With the full k-points, and relaxed only where that promised a gain, the best other state lies 0.4 meV per Cu lower. That is so slight that parallel spins are shown by convention. The gap depends on the order: in r²SCAN+U and on the same k-points, another state, with opposed spins and no net moment, has a gap that is 0.16 eV wider. The list leaves out further states, from +3.1 up.", "The electrons with a U may settle in several states, and this is the lowest that a search found in this cell."]}}